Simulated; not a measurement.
{"material": "amorphous Sb₅₃Te₄₇", "nominal_atomic_percent": {"Sb": 53.0, "Te": 47.0}, "how_its_cells_were_made": "A learned potential (a NEP) cooled 6 melts of about 100 atoms (starting temperature 1200 K) at 2.1 to 6.3 K/ps, under 0.3 GPa, and another, PET-MAD, annealed them. VASP, in r²SCAN+rVV10 without spin, then relaxed each glass's atoms and volume at 0 K. The melts were cooled under a load, which was chosen to bring six trial glasses near their measured densities. So fast a quench leaves more disorder than a real glass has, and the composition may really crystallise or unmix.", "remarks": ["Some of these results are doubtful; see the notes after them."], "cell": "Number 3 of 5. One cell's values scatter about the glass's.", "atoms_in_the_cell": {"Sb": 52, "Te": 46}, "structure": {"method": "A learned potential's quench, last relaxed in r²SCAN+rVV10 by our DFT code.", "cubic_cell_side_angstrom": 15.064, "positions_angstrom": {"Sb": [[5.98, 10.84, 13.61], [2.62, 14.11, 11.05], [9.16, 14.6, 14.64], [13.97, 14.9, 10.71], [10.6, 5.61, 1.58], [14.26, 12.27, 3.92], [5.72, 8.04, 6.37], [0.85, 2.36, 13.59], [3.46, 3.94, 5.53], [5.51, 1.71, 11.87], [4.85, 8.21, 14.02], [10.67, 9.67, 9.32], [12.23, 12.01, 9.91], [12.42, 11.17, 1.43], [8.35, 9.63, 11.04], [3.2, 10.77, 2.1], [6.21, 5.66, 11.25], [7.41, 6.96, 13.58], [12.66, 4.3, 11.85], [11.47, 13.99, 1.51], [13.43, 6.52, 1.8], [6.45, 14.14, 9.11], [7.18, 4.66, 6.77], [9.4, 2.59, 13.98], [11.42, 14.46, 5.65], [12.54, 7.79, 4.27], [12.0, 3.44, 4.93], [6.7, 10.08, 8.65], [10.47, 10.24, 14.51], [11.85, 1.61, 12.74], [8.75, 6.87, 10.27], [14.32, 4.34, 3.42], [7.05, 13.96, 6.25], [13.1, 4.06, 7.56], [7.08, 14.02, 1.57], [4.18, 11.59, 4.89], [8.95, 12.79, 12.44], [10.22, 1.3, 9.1], [3.95, 3.45, 2.23], [12.42, 7.69, 10.52], [14.47, 10.32, 13.13], [3.42, 11.85, 14.44], [0.86, 8.9, 1.95], [2.89, 7.01, 2.89], [8.52, 11.49, 6.87], [10.78, 9.96, 3.51], [6.19, 2.72, 0.31], [1.93, 6.46, 11.7], [3.03, 0.18, 6.93], [4.57, 12.02, 8.59], [2.92, 14.44, 2.66], [0.37, 7.64, 7.66]], "Te": [[1.16, 5.43, 9.18], [11.9, 12.46, 12.77], [8.53, 7.16, 7.46], [4.92, 1.41, 5.04], [7.94, 2.88, 11.21], [7.11, 5.34, 0.83], [3.12, 9.15, 5.71], [0.86, 12.89, 1.47], [13.41, 0.11, 3.76], [4.91, 1.46, 9.01], [1.6, 13.01, 5.42], [14.66, 9.5, 10.33], [1.63, 1.83, 2.15], [12.83, 0.92, 7.93], [12.66, 7.08, 7.61], [3.44, 4.1, 12.24], [9.39, 8.35, 1.58], [6.99, 10.08, 4.75], [6.24, 14.05, 12.24], [0.61, 14.06, 13.0], [0.78, 5.77, 5.37], [8.68, 1.22, 6.69], [5.13, 8.56, 1.98], [2.77, 5.38, 0.58], [4.42, 7.96, 10.93], [4.61, 5.15, 7.95], [1.36, 2.39, 6.71], [9.65, 13.22, 9.43], [1.67, 8.84, 14.03], [7.76, 2.08, 2.64], [9.5, 13.46, 3.48], [10.55, 4.14, 8.74], [0.83, 13.78, 8.88], [0.18, 2.37, 10.8], [13.45, 1.49, 15.02], [6.21, 5.85, 4.41], [3.28, 11.35, 11.05], [12.48, 8.37, 13.67], [7.34, 11.19, 1.01], [10.2, 5.54, 4.49], [14.91, 9.44, 4.68], [14.69, 5.01, 13.7], [10.49, 5.34, 13.42], [4.43, 14.48, 0.09], [12.53, 11.97, 6.37], [10.38, 2.37, 1.72]]}}, "density": {"method": "The volume that VASP's r²SCAN+rVV10 gave after the learned potential's quench.", "known_error": "It was about 4% under the measured density in 32 chalcogenide glasses and films.", "g_per_cm3": 5.93}, "thermal_conductivity": {"method": "Calculated by the harmonic theory of Allen and Feldman, in r²SCAN+rVV10 without spin, by our plane-wave PAW DFT code. That relaxed the cell's atoms again at its volume, to 0.003 eV/Å, and found its force constants by perturbation theory, at 300 eV and Γ. They were interpolated to 4×4×4 wavevectors. The long-ranged forces of the Born charges are left out in this cell, where the filled and empty levels at that k-point, which may be a defect's, lie within 0.5 eV, and the levels there are smeared by 0.05 eV. A mode's diffusivity sums its couplings to the others by the heat flux, and we gave that sum's delta function a Gaussian's standard deviation of 0.27 meV, which is four spacings of the lower half of the modes. The modes have Bose–Einstein statistics, and the structure is frozen at every temperature. Anharmonicity, the long free paths of sound waves, any electrons' heat and a film's interfaces are left out.", "known_error": "It usually reads low, and it failed its check on changes. For about 35 chalcogenide glasses and films at room temperature, it gave a median of about 0.75 of the measured value, and 0.6 to 1.15 for eight in ten. Most bulk selenides read about 0.7, as did Ge₂Sb₂Te₅, the best-measured film, while one laboratory's films and two Te-rich glasses mostly read high. It followed the changes among bulk Ge–Ga–Se glasses, but among like tellurides it did worse than assuming none. Other temperatures are unchecked, and many such glasses soften or crystallise below 600 K.", "at_300_k_w_per_m_k": 0.162, "along_x_y_and_z_at_300_k_w_per_m_k": [0.156, 0.176, 0.155], "by_temperature_w_per_m_k": {"100 K": 0.152, "150 K": 0.158, "200 K": 0.161, "250 K": 0.162, "300 K": 0.162, "400 K": 0.163, "500 K": 0.163, "600 K": 0.163}}, "notes_on_the_results": {"remarks": ["5 of the 6 melts showed Bragg peaks at first, and ended amorphous only when cooled again, faster.", "1 of the 6 melts ended with crystallites or stacked layers, and is left out."]}, "run_times": ["r²SCAN+rVV10 relaxation, perturbation theory and Allen–Feldman sums in our DFT code (98 atoms): 3,200 s on 16 vCPUs (AMD EPYC)."]}